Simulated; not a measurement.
{"series": "Core levels after adsorption of NH on α-Al₂O₃(0001)", "what_changes": "how the surface is ended", "about": "These values are gathered from the members' own records, and the series may have further members that aren't given here. A pair of members is compared in the methods that have both. The methods disagree on it if two put it in opposite orders, each by more than any stated margin, and it's otherwise too close to tell if one is within that margin. Signs are counted likewise. A percentage is null where the mean size is within the margin. Agreement between methods doesn't show that they're right.", "quantities": [{"quantity": "N 1s binding energy from the clean face's vacuum level, in eV", "methods_and_checks": ["Plane-wave PAW DFT in VASP 6.6.1, as the difference of total energies with and without a core hole, corrected on a surface for the hole's periodic images. Each functional takes the same structure, which r²SCAN+rVV10 in our DFT code relaxed, mostly from a learned potential's proposal. Each element's binding energies are tied to one measured line, so the functionals' agreement on their size shows little, and it's their changes between members that test them. The runs have a frozen core, and on our test molecules r²SCAN's 2p shifts of Al, Si, P and S were on average 6 to 7% larger than all-electron PySCF's, by up to 0.6 eV, and some metals' were off by as large a share or more. A small shift whose initial- and final-state parts nearly cancel can be off by a larger one. A member with unlike atoms of an element gives the sort that its note names. Unless the quantity names an element, that atom can be of another element from one member to the next, as the one that binds comes first. Outside metals each face has its own zero, its vacuum level, so a change of binding energy between faces includes that of their potentials, and spectra wouldn't show it as it stands. Members can differ in their site and coverage, and their own records have the known errors."], "members": [{"member": "bare α-Al₂O₃(0001)", "note": "1s of N in NH, bonded to H, and to O and Al of the surface; its own record has a doubt. Its energy was slow to settle, probably as electrons drifted into a level that the hole pulls down, so every functional's value may include some or all of that transfer.", "r²SCAN": 403.67, "HSE06": 403.86, "PBEsol": 403.68}, {"member": "hydroxylated α-Al₂O₃(0001), with 15.3 bridging OH per nm²", "note": "1s of N in NH, bonded to H, and to O of the surface; its own record has a doubt. Its energy was slow to settle, probably as electrons drifted into a level that the hole pulls down, so every functional's value may include some or all of that transfer.", "r²SCAN": 402.2, "HSE06": 402.29, "PBEsol": 402.25}], "agreement": {"margin": 0.1, "all methods": {"on_each_member's_sign": {"agree": 2, "disagree": 0}, "on_each_pair's_order": {"agree": 1, "disagree": 0}}, "HSE06 against r²SCAN": {"on_each_member's_sign": {"agree": 2, "disagree": 0}, "on_each_pair's_order": {"agree": 1, "disagree": 0}, "mean_difference": 0.14, "mean_absolute_difference_as_percent_of_the_mean_size": 0.0, "mean_absolute_difference_in_changes_between_members_as_percent_of_their_mean_size": 6.8}, "PBEsol against r²SCAN": {"on_each_member's_sign": {"agree": 2, "disagree": 0}, "on_each_pair's_order": {"agree": 1, "disagree": 0}, "mean_difference": 0.03, "mean_absolute_difference_as_percent_of_the_mean_size": 0.0, "mean_absolute_difference_in_changes_between_members_as_percent_of_their_mean_size": 2.7}}}, {"quantity": "shift from the substrate's own line, of a surface atom that the species has changed, in eV", "methods_and_checks": ["Plane-wave PAW DFT in VASP 6.6.1, as the difference of total energies with and without a core hole, corrected on a surface for the hole's periodic images. Each functional takes the same structure, which r²SCAN+rVV10 in our DFT code relaxed, mostly from a learned potential's proposal. Each element's binding energies are tied to one measured line, so the functionals' agreement on their size shows little, and it's their changes between members that test them. The runs have a frozen core, and on our test molecules r²SCAN's 2p shifts of Al, Si, P and S were on average 6 to 7% larger than all-electron PySCF's, by up to 0.6 eV, and some metals' were off by as large a share or more. A small shift whose initial- and final-state parts nearly cancel can be off by a larger one. A member with unlike atoms of an element gives the sort that its note names. Unless the quantity names an element, that atom can be of another element from one member to the next, as the one that binds comes first. Outside metals each face has its own zero, its vacuum level, so a change of binding energy between faces includes that of their potentials, and spectra wouldn't show it as it stands. Members can differ in their site and coverage, and their own records have the known errors."], "members": [{"member": "bare α-Al₂O₃(0001)", "note": "1s of surface O bonded to 3 Al, and to N of the species", "r²SCAN": 1.87, "HSE06": 1.89, "PBEsol": 1.95}, {"member": "hydroxylated α-Al₂O₃(0001), with 15.3 bridging OH per nm²", "note": "1s of surface O bonded to H and 2 Al, and to N of the species", "r²SCAN": 3.28, "HSE06": 3.27, "PBEsol": 3.27}], "agreement": {"margin": 0.1, "all methods": {"on_each_member's_sign": {"agree": 2, "disagree": 0}, "on_each_pair's_order": {"agree": 1, "disagree": 0}}, "HSE06 against r²SCAN": {"on_each_member's_sign": {"agree": 2, "disagree": 0}, "on_each_pair's_order": {"agree": 1, "disagree": 0}, "mean_difference": 0.005, "mean_absolute_difference_as_percent_of_the_mean_size": 0.6, "mean_absolute_difference_in_changes_between_members_as_percent_of_their_mean_size": 2.1}, "PBEsol against r²SCAN": {"on_each_member's_sign": {"agree": 2, "disagree": 0}, "on_each_pair's_order": {"agree": 1, "disagree": 0}, "mean_difference": 0.035, "mean_absolute_difference_as_percent_of_the_mean_size": 1.7, "mean_absolute_difference_in_changes_between_members_as_percent_of_their_mean_size": 6.4}}}]}